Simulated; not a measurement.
{"formula": "YbPdPb", "space_group": "P-62m", "property": "surface energy and work function", "of": {"face": "(1 1 -2 0)", "terminations": ["2 Pd (out of 3 Pd), with Yb at 0.81 Å beneath it as cut", "Pd (out of 3 Pd), with 2 Pb at 1.07 Å beneath it as cut"]}, "method": {"name": "r²SCAN on a slab", "program": "dft", "known_error": "In our r²SCAN tests, work functions were 0.2 eV too low on average and up to 0.7 (37 faces of 16 crystals), and five elements' mean surface energies within 21% of measurement; compounds' are untested."}, "notes": ["The surface stress is rough: in our test on one face of a metal, it went from 0.8 to 1.9 N/m with the mesh and the thickness.", "The cut shares one plane's atoms unevenly between the two sides, and a face that ends in a whole plane can have very different values.", "The slab's two sides differ, so its energy and stress are their means, and any pair of numbers is in the order of the terminations.", "The slab is bare and stoichiometric. A learned potential (PET-OMat) chose its cut and starting positions, from which r²SCAN relaxed it, with its middle held. A reconstruction may have been missed, and no other thickness was tried.", "The values leave out spin–orbit coupling.", "The remaining notes are on the crystal's structure and ground state.", "r²SCAN binds trivalent Yb too weakly, by about 0.6 eV for each Yb atom beyond its usual error, and divalent YbCl₂ by 0.4, in our tests against measurement. It also puts Yb's filled 4f levels too high, which narrows the gap of a compound of divalent Yb or closes it."], "caution": "The crystal's structure or ground state is in some doubt; see the notes after the results.", "structure": {"cell": {"a": 7.887, "c": 3.788}, "sites": [["Yb", "3f", 0.3979, 0, 0], ["Pd", "1a", 0, 0, 0], ["Pd", "2d", "1/3", "2/3", 0.5], ["Pb", "3g", 0.7282, 0, 0.5]], "relaxed_in": "r²SCAN", "starting_structure": "a calculated one from the Materials Project", "slab": {"atoms": 27, "thickness_A": 11.8, "surface_cell": {"a": 3.79, "b": 13.66, "gamma": 90.0}}}, "values": {"mean_surface_energy_J_per_m2": 0.99, "work_function_eV": [3.75, 4.24], "mean_tensile_surface_stress_averaged_over_directions_N_per_m": 0.6, "outer_atoms_move_out_from_slab_middle_A": [{"Pd": -0.29}, {"Pd": -0.38}]}, "ground_state": {"method": "r²SCAN", "program": "dft", "energy_above_hull_meV_per_atom": 0, "magnetic_order": "none"}, "notes_on_the_results": {"notes": ["The cut breaks 11.6 Pd–Pb (2.86 to 2.90 Å), 11.6 Yb–Pb (3.22 to 3.36 Å) and 11.6 Yb–Pd (3.07 to 3.14 Å) bonds per nm², for the two new faces together.", "Another cut of this face gives 1.05 J/m², as the mean of its two sides.", "The remaining notes are on the crystal's structure and ground state.", "Learned potentials relaxed some other structures of this formula and put them higher, and DFT didn't calculate them, so one may still be lower.", "Spin–orbit coupling takes the ground state's density of states at the Fermi level from 1.00 to 2.64 per eV per atom. So large a change may come from a sharp peak, and is then unreliable."]}, "run_times": {"this_property": ["The learned potential PET-OMat, first guess at the structure, which DFT may not use (9 atoms): 13 s on 4 vCPUs (AMD EPYC).", "The learned potential PET-OMat, screening and relaxations of candidate slabs, 3 runs (at most 112 atoms): from 41 s (1 face) to 3.4 min (10 faces) on 16 vCPUs, summing to 5.2 min.", "r²SCAN relaxation in a fixed cell, 6 runs (cell with vacuum): from 36 s (18 atoms, 50 k-points, 5 steps) to 8.2 min (72 atoms, 15 k-points, 7 steps) on 16 vCPUs, summing to 14 min.", "r²SCAN single point, 8 runs: from 37 s (18 atoms, 105 k-points, cell with vacuum) to 6.3 min (72 atoms, 28 k-points, cell with vacuum) on 16 vCPUs (AMD EPYC), summing to 16 min.", "r²SCAN single point, 3 runs (9 atoms): from 2.1 min (1,020 k-points) to 2.5 min (1,176 k-points) on 4 vCPUs (AMD EPYC), summing to 6.7 min.", "Together these used 9.7 vCPU-hours.", "These runs were for 6 cuts of its faces together."]}}